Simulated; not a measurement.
{"formula": "LaY2Cu2Ga2", "space_group": "R-3m", "property": "orbital make-up of the electronic states", "method": {"name": "r²SCAN, with Löwdin's projections of the states", "program": "our DFT code", "known_error": "In our tests on 61 crystals, our DFT code and VASP agreed within 0.05 eV on a centre and 1 point on a share nine times in ten, but another choice of orbitals often changes a share by 10 to 60% of itself, and typically moves a centre by 0.1 eV, or by 0.3 for an early metal's d and 0.7 for a metal's p."}, "notes": ["Our DFT code projects the states on free atoms' orbitals, made orthogonal by Löwdin's method, and our own script averages over energy, so counts and shares are approximate.", "A shell's centre is the mean energy of the middle 80% of its filled states, over all its element's atoms, and its marks are the means around their 10% and 90% points. Its count includes its share of the bonds, so a formally empty shell has one too.", "Energies are from the Fermi level, and states are counted down to −12 eV, or −17 for La 5d, Y 4d, Ga 4s and Ga 4p. A shell may have gaps between its marks, so its centre is a mean and needn't be a level. Weight in a distant band can pull a mark far out, and the centre too.", "Densities of states are of both spins, and are converged to about 5%, except beside narrow peaks and in dips. Those at the Fermi level are averaged over about 0.1 eV, so beside a steep edge they take in its tail.", "The rest of the states lies in shells that aren't named, such as most elements' outer s, or in no orbital, as between the atoms. Most metals' empty p shells aren't projected on, so their neighbours' counts and shares take in part of that weight.", "The d shells of La and Y are wide enough to take in part of the neighbours' states, so their weight in the filled states and at the Fermi level can be too high.", "The f shell of La is empty in the free atom, so its count is mixed in from other states, and its weight in the filled states and at the Fermi level depends much on the projection."], "values": {"filled_shells": {"La 5d": {"electrons_per_atom": 2.0, "centre_eV": -2.15, "lower_mark_eV": -5.9, "upper_mark_eV": -0.4}, "La 4f": {"electrons_per_atom": 0.2, "centre_eV": -1.26, "lower_mark_eV": -3.8, "upper_mark_eV": -0.2}, "Y 4d": {"electrons_per_atom": 2.1, "centre_eV": -1.66, "lower_mark_eV": -5.1, "upper_mark_eV": -0.3}, "Cu 3d": {"electrons_per_atom": 9.7, "centre_eV": -3.13, "lower_mark_eV": -3.6, "upper_mark_eV": -2.6}, "Ga 4s": {"electrons_per_atom": 1.2, "centre_eV": -6.42, "lower_mark_eV": -7.4, "upper_mark_eV": -2.8}, "Ga 4p": {"electrons_per_atom": 2.7, "centre_eV": -1.81, "lower_mark_eV": -4.0, "upper_mark_eV": -0.3}}, "states_at_the_fermi_level_per_eV_per_atom": 0.39, "mean_states_per_eV_per_atom_in_ranges_from_the_fermi_level": {"−1.5 to 0 eV": 0.71, "−0.3 to 0 eV": 0.62, "0 to 0.3 eV": 0.33, "0 to 1.5 eV": 0.63}, "shares_at_the_fermi_level_percent": {"Y 4d": 49, "Ga 4p": 22, "La 5d": 11, "Cu 3d": 5, "La 4f": 2, "Ga 4s": 2, "the rest": 9}, "states_at_the_fermi_level_per_eV_per_atom_of_its_element": {"La 5d": 0.3, "La 4f": 0.066, "Y 4d": 0.67, "Cu 3d": 0.07, "Ga 4s": 0.023, "Ga 4p": 0.3}}, "structure": {"cell": {"a": 4.417, "c": 28.221}, "sites": [["La", "3a", 0, 0, 0], ["Y", "6c", 0, 0, 0.1254], ["Cu", "6c", 0, 0, 0.407], ["Ga", "6c", 0, 0, 0.2572]], "relaxed_in": "r²SCAN", "starting_structure": "a calculated one from the Alexandria database"}, "ground_state": {"method": "r²SCAN", "program": "our DFT code", "energy_above_hull_meV_per_atom": 72, "magnetic_order": "none"}, "notes_on_the_results": {"notes": ["Within 1.5 eV of the Fermi level the density of states, per eV and atom and averaged over about 0.1 eV, is highest (1.10) at +1.00 eV. It stays above half of that from +0.83 to +1.38 eV. Within 1.5 eV of the Fermi level it is lowest (0.29) at +0.15 eV."]}, "run_times": {"this_property": ["Our DFT code, r²SCAN single point with density of states (7 atoms, 9×9×9 k-mesh, 17×17×17 k-mesh for the density of states): 36 s on 16 vCPUs (Intel Xeon)."]}}